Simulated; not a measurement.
{"formula": "Lu3B5O12", "space_group": "Pmna", "property": "point defect", "of": {"defect": "B vacancy", "site": ["B", "8i", 0.2019, 0.4677, 0.8491]}, "method": {"name": "HSE06 supercell at one k-point, with the atoms held where r²SCAN left them after a search in PBEsol, and corrected for its size", "program": "VASP 6.6.1, with our DFT code for the band gap and the permittivities, and pydefect 0.10.1 for the correction"}, "notes": ["Each charge's spin was chosen at a k-point that splits degenerate levels, and in PBEsol unless another came close there, so a higher one may be the true one. Only the nearest neighbours are listed, so longer bonds may be left out.", "The remaining notes are on the crystal's structure and ground state.", "The measured crystal that matches it was made under high pressure, and may be only metastable at normal pressure.", "The gap in r²SCAN is typically 20 to 30% too narrow, by our tests."], "caution": "Some of these results are doubtful; see the notes after them.", "values": {"host_band_gap_eV": 7.17, "stable_charges": [3, 1, -1, -2, -3], "further_charges_may_be_stable": true, "transition_levels": [{"charges": "+3/+1", "above_valence_band_eV": 0.25, "below_conduction_band_eV": 6.92}, {"charges": "+1/-1", "above_valence_band_eV": 1.63, "below_conduction_band_eV": 5.54}, {"charges": "-1/-2", "above_valence_band_eV": 1.97, "below_conduction_band_eV": 5.2}, {"charges": "-2/-3", "above_valence_band_eV": 2.55, "below_conduction_band_eV": 4.62}]}, "structure": {"cell": {"a": 12.728, "b": 4.573, "c": 12.424}, "sites": [["Lu", "4e", 0.1322, 0, 0], ["Lu", "8i", 0.1354, 0.0028, 0.3064], ["B", "4f", 0.3384, 0.5, 0], ["B", "4h", 0, 0.4575, 0.3736], ["B", "4h", 0, 0.4628, 0.1492], ["B", "8i", 0.2019, 0.4677, 0.8491], ["O", "4g", 0.25, 0.66, 0.25], ["O", "4h", 0, 0.2394, 0.6398], ["O", "4h", 0, 0.242, 0.0697], ["O", "4h", 0, 0.3043, 0.2613], ["O", "8i", 0.0949, 0.3396, 0.855], ["O", "8i", 0.0959, 0.335, 0.4257], ["O", "8i", 0.2041, 0.2215, 0.1517], ["O", "8i", 0.2331, 0.3087, 0.5644]], "relaxed_in": "r²SCAN", "starting_structure": "a measured one from the Crystallography Open Database"}, "ground_state": {"method": "r²SCAN", "program": "our DFT code", "energy_above_hull_meV_per_atom": 0, "magnetic_order": "none"}, "notes_on_the_results": {"notes": ["Charges from +3 to −3 were calculated, in a supercell of 160 atoms whose images lie 9.1 Å apart. There, at one mean-value k-point, away from Γ, VASP relaxed 61 defect structures with PBEsol, and then, with r²SCAN, the best at each charge that the defect held. A relaxation stops, often at its first step in the second functional, once it is predicted to gain under 4 meV more in the first or 8 meV in the second, and that gain is counted. One that runs out of steps may have up to 50 meV left. The size correction (after Kumagai and Oba) uses a static permittivity of 9.6 to 10.1 by axis. Of three sites it is on the one that is lowest at a charge of −3, by 1.64 and 1.67 eV in PBEsol. Its other charges were started only there, and on another site its levels may differ. Of the four sites that B has, only three were calculated.", "VASP then ran HSE06 on seven of the defect's structures and on the perfect cell, with the atoms held. Those are the states that were stable in r²SCAN or might become so, and the hybrid hasn't tested any other charge. The valence-band top is the perfect cell's highest level, moved by r²SCAN's step from its k-point to the true top, and the gap of 7.2 eV is HSE06's by our DFT code.", "As the Fermi level rises through the gap, the defect's charge goes from +3 to +1, then −1, then −2, then −3. (+3/+1) lies 0.25 eV above the valence-band top and 6.92 eV below the conduction-band bottom. It takes more than one electron at once, but there the charge +2 lies 0.01 eV higher, so near that a negative U isn't shown. (+1/−1) lies 1.63 eV above the valence-band top and 5.54 eV below the conduction-band bottom. It takes more than one electron at once (negative U), and there the charge 0 lies 0.41 eV higher. (−1/−2) lies 1.97 eV above the valence-band top and 5.20 eV below the conduction-band bottom. (−2/−3) lies 2.55 eV above the valence-band top and 4.62 eV below the conduction-band bottom.", "Counting from the valence-band top, the study from r²SCAN's energies, in the same gap, has (+2/+1) at 0.54 eV; (+1/−1) at 1.43 eV; (−1/−2) at 2.07 eV; (−2/−3) at 2.68 eV.", "At a charge of −3, its 4 nearest O (at first 1.42 to 1.54 Å away) move by 0.1 to 0.5 Å outwards. At a charge of −2, with one unpaired electron and 77% of the atoms' spin on one O, its 4 nearest O (at first 1.42 to 1.54 Å away) move by up to 0.5 Å outwards. At a charge of −1, with two unpaired electrons and 75% of the atoms' spin on two O, its 4 nearest O (at first 1.42 to 1.54 Å away) move by up to 0.5 Å outwards. At a charge of +1, one O atom nearby moves 1.3 Å, and then has 2 O at 1.45 Å. At a charge of +3, one O atom nearby moves 1.3 Å, into the empty site, and then has 2 O at 1.42 Å, while one other O atom moves 1.0 Å, and 4 atoms have between them formed 3 O–O bonds of 1.41 to 1.45 Å.", "At a charge of +2, HSE06 leaves a force of 1.3 eV/Å, net of any in the perfect cell, on an atom of a localised state that misses being stable by 0.01 eV, so that state might gain up to some tenths of an eV by relaxing.", "At a charge of −1 or above, the vacancy's holes can bond the anions around it in many ways. So further starting structures brought those anions together, or moved one towards the empty site. The most promising new structures, if any, were also relaxed in r²SCAN, and count where it finds them clearly lower. A still lower one isn't ruled out. That near the valence-band top, and at so high a charge, (+3/+1) may not lie in the gap at all, given the error of the correction for the cell's size.", "In the study in r²SCAN, the last hole at a charge of +3 is bound hardly more deeply, if at all, than one that traps itself in the perfect crystal, which gains 0.96 eV with its self-interaction avoided. So it may belong or pass to the host, and that charge may not be stable. HSE06 often makes so wide a gap too narrow, by a few tenths of an eV or, in the widest, by over 2 eV, so levels may lie further from one edge or both than is given, and one just inside the true gap may be missed."], "on_the_method": {"known_error": "This sort of defect wasn't checked systematically, but donors' levels deeper than 0.1 eV were 0.3 eV from measured ones on average, and anion vacancies' 0.5 eV."}}, "run_times": {"this_property": ["Our DFT code, r²SCAN single point (80 atoms, 12 k-points): 9 s on 16 vCPUs (AMD EPYC).", "Our DFT code, HSE06 single point with band energies (80 atoms, 8 k-points, bands at 2 k-points): 5.3 min on 32 vCPUs (Intel Xeon).", "Our DFT code, r²SCAN single point with band energies (80 atoms, 32 k-points, bands at 4 k-points): 22 s on 16 vCPUs (AMD EPYC).", "Our DFT code, r²SCAN DFPT Γ-point phonons, permittivity and Born charges with their ground state (80 atoms, 12 k-points, further k-points of its own for the field's response): 4.2 min on 16 vCPUs (AMD EPYC).", "pydefect, finite-size charge corrections, 72 runs: 2 to 5 s each on 4 vCPUs, summing to 3.2 min.", "Its runs, timed or not, include those on the perfect crystal, and the semilocal search for the defect's structures."]}}